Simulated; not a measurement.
{"material": "amorphous Si₀.₆Mg₀.₄O₁.₁₆N₀.₂₉ on monolayer MoS₂", "family": "amorphous insulators on monolayer channels", "design": {"channel": "MoS2", "host": "Si", "guest": "Mg", "share": 0.4, "nitrogen": 0.2}, "what": "band alignment of amorphous Si₀.₆Mg₀.₄O₁.₁₆N₀.₂₉ and monolayer MoS₂, as the mean of 16 stacks", "method": "A stack is periodic, with one perfect trigonal prismatic sheet of 12 formula units between the two faces of a film of the insulator. The film was melted and quenched alone by the learned potential PET-MAD, with every mass set to 25 u, and four hydrogens on each face, which extra anions balance (two H₂O in an oxide). Restraints kept it within 21 Å, the anions apart, and each hydrogen on an anion near its face. That potential, with D3's dispersion, laid the sheet on the film and set the stack's height. Then r²SCAN+rVV10 relaxed its atoms for up to about eight steps at Γ, and r²SCAN at one other k-point lined up the sheet and the film's middle by the potentials at their atoms. The insulator's edges are medians over 6 cells of the glass alone, which PET-MAD quenched and r²SCAN relaxed. They are from PBE0 with 1/ε∞ of exact exchange, in one snapshot of PET-MAD's zero-point and 300 K vibrations. The sheet is cut from the 2H crystal, as r²SCAN+rVV10 relaxes that. Its edges are the free sheet's in HSE06, each moved as spin–orbit coupling moves r²SCAN's. The code is our DFT code, but for the crystal, the spin–orbit shifts and the glass's ε∞, which are VASP's. The optical permittivity is from r²SCAN in VASP.", "check_against_measurements": {"summary": "This method failed its check, against 20 barriers for holes by photoemission on MoS₂ and WS₂ of one or more layers. A change of insulator was 1.31 eV off (root mean square), where 0.5 was allowed and predicting no change gives 1.28. The values were 1.0 eV off, and the worst, one each of TiO₂ and ZnO, 2.5 eV. Three changes of channel on silica were 0.95 eV off, against 0.57. Six conduction edges by internal photoemission were from 0.4 eV too low to 1.4 eV too high. These figures are from before hydrogen was tethered to the anions in the melt. The channel's gap, which the barrier for electrons subtracts, is unchecked, as are the density, the permittivity and the bonds.", "properties": {}}, "caveats": ["The barriers rest on the dipoles of the film's faces, which the potential and the assumed amount of hydrogen set, and the standard errors leave that out. The potential feels no long-range field, and nothing keeps a film unpolarised. So a stack's barriers are for the film's middle, between faces whose own can differ by 2 eV. An insulator that is grown on a sheet may meet it quite differently, and its screening of the sheet's gap isn't included.", "A stack has a gap if r²SCAN gives it over 0.3 eV at its one k-point. The others are averaged in, and the mean is unsound if they are the majority.", "By our own rule, a cell is partly crystallised if its cations' strongest Bragg peak is over half a perfect crystal's. Glassy ones have 0.15 to 0.4 of it, and some lie between.", "The hybrid's gaps of these glasses can miss those of real films by about 2 eV either way. Silica's is 9.9 eV against a measured 8.9 (Afanas'ev and Stesmans, 2000).", "The quick quench leaves defects in some films, such as molecules of water, or silicon with under four anions."], "against_photoemission": "This very pair wasn't compared. In the check's SiO₂ on monolayer MoS₂, the insulator's conduction edge over the channel's valence edge is 1.41 eV above one group's measured value. In the check's SiO₂ on multilayer MoS₂, the insulator's conduction edge over the channel's valence edge is 0.97 eV above one group's measured value. Nitrogen moves the valence edge, and this design may miss by another amount.", "percent_of_stacks_with_a_gap": 93.75, "channel_gap_ev": 2.088, "values": {"electron_barrier_ev": 2.401, "hole_barrier_ev": 1.954, "insulator_gap_ev": 6.443, "density_g_cm3": 2.571, "optical_permittivity": 2.61}, "standard_errors_of_sampling": {"electron_barrier_ev": 0.177, "hole_barrier_ev": 0.197, "insulator_gap_ev": 0.144, "density_g_cm3": 0.025, "optical_permittivity": 0.024}, "standard_deviation_between_stacks_ev": 0.674, "with_the_glass_edges_from": {"r2scan": {"electron_barrier_ev": 1.608, "hole_barrier_ev": 0.19}, "hse06": {"electron_barrier_ev": 1.844, "hole_barrier_ev": 0.884}, "dielectric_dependent_pbe0_at_rest": {"electron_barrier_ev": 2.573, "hole_barrier_ev": 2.074}}, "partly_crystallised_but_counted_with_the_rest": {"stacks": "0 of 16", "cells_of_the_glass": "0 of 6"}, "estimate_for_four_sheets": {"how": "No such stack was calculated. Four free sheets' edges are placed by the potentials at their outermost sheet's atoms, in the monolayer's line-up. They are from a 6×6 k-mesh, which can widen the gap by about 0.1 eV.", "electron_barrier_ev": 2.409, "hole_barrier_ev": 2.494, "channel_gap_ev": 1.541}, "definitions": "The barrier for holes is the channel's valence edge less the insulator's, and that for electrons is the insulator's conduction edge less the channel's. By our own rule, the glass's valence edge passes over one filled level for every 20 anions, which in oxides usually puts it 0.2 to 0.7 eV under the highest, and with nitrogen can put it further. Its conduction edge passes over up to as many empty levels that are spread over fewer than ten atoms.", "run_times": ["r²SCAN and HSE06 on the channel in our DFT code, 2 runs (3 to 12 atoms): 8 to 30 s each on 16 vCPUs (AMD EPYC, Intel Xeon).", "melt, quench and vibrations of the glass with PET-MAD, 6 runs (123 atoms): 1,501 to 3,233 s each on 4 vCPUs (AMD EPYC, Intel Xeon).", "r²SCAN relaxation of the glass in our DFT code, 6 runs (123 atoms): 155 to 397 s each on 16 vCPUs (AMD EPYC).", "levels of the glass in our DFT code, once with HSE06 and twice with dielectric-dependent PBE0, 6 runs (123 atoms): 202 to 464 s each on 16 vCPUs (AMD EPYC, Intel Xeon).", "melt and quench of the film with PET-MAD, 16 runs (147 atoms): 1,793 to 3,289 s each on 4 vCPUs (AMD EPYC).", "relaxation of the sheet on the film with PET-MAD and D3, 16 runs (183 atoms): 281 to 865 s each on 4 vCPUs (AMD EPYC, Intel Xeon).", "r²SCAN+rVV10 relaxation of the stack in our DFT code, 16 runs (183 atoms): 48 to 114 s each on 16 vCPUs (AMD EPYC)."]}